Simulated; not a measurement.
{"formula": "Gd6CoTe2", "space_group": "P-62m", "property": "plasma frequency and Fermi velocity", "method": {"name": "r²SCAN+rVV10", "program": "The DFT code and BoltzTraP2 26.3.1", "known_error": "In our tests on 28 metals, its plasma frequencies missed the measured ones by 13% in the median and were mostly too high, most of all in the magnets Fe and FeSn, at 1.7 and 2.6 times the measured."}, "notes": ["BoltzTraP2 interpolated the bands from 90 irreducible k-points. The sums over the Fermi surface are at 300 K, without spin–orbit coupling. The plasma frequency is Drude's, unscreened. All electrons are taken to have one mean free path λ, which isn't calculated. Correlations that make electrons heavier are left out.", "These are the figures of the magnetic order that is given, and can change much with that order.", "The remaining notes are on the crystal's structure and ground state.", "r²SCAN+rVV10 can give a metal moments that are too large, or that the real one lacks, and can choose the wrong order."], "structure": {"cell": {"a": 8.419, "c": 3.951}, "sites": [["Gd", "3f", 0.4073, 0, 0], ["Gd", "3g", 0.7616, 0, 0.5], ["Co", "1a", 0, 0, 0], ["Te", "2d", "1/3", "2/3", 0.5]], "relaxed_in": "r²SCAN+rVV10", "starting_structure": "a calculated one from the Open Quantum Materials Database"}, "values": {"plasma_frequency_eV": 2.39, "rms_fermi_velocity_1e5_m_per_s": 2.72, "resistivity_times_mean_free_path_1e-16_ohm_m2": 25.5, "lowest_plasma_frequency_eV": 1.64, "highest_plasma_frequency_eV": 3.43, "resistivity_times_mean_free_path_along_best_axis_1e-16_ohm_m2": 13.2, "resistivity_times_mean_free_path_along_worst_axis_1e-16_ohm_m2": 47.9, "spin_polarisation_of_current_percent": 31}, "ground_state": {"method": "r²SCAN+rVV10", "program": "dft", "energy_above_hull_meV_per_atom": 19, "magnetic_order": "ferrimagnetic"}, "notes_on_the_results": {"notes": ["The plasma frequency is 1.64 eV in the ab plane and 3.43 along c, with a root mean square of 2.39.", "The resistivity times λ is 47.9 × 10⁻¹⁶ Ω m² in the ab plane and 13.2 along c, with a harmonic mean of 25.5.", "The mean plasma frequency is 1.93 eV for the majority spin and 1.40 eV for the minority spin, which add in squares. In these sums the two spins have 0.34 and 0.46 states per eV and atom, with root-mean-square velocities of 3.38 and 2.11 × 10⁵ m/s. With one relaxation time, the current's spin polarisation is 31%, in favour of the majority spin."]}, "run_times": {"this_property": ["r²SCAN+rVV10 single point with band energies, 4 runs (9 atoms, 468 k-points, spin-polarised): from 38 s (bands at 90 k-points) to 79 s (bands at 160 k-points) on 16 vCPUs (AMD EPYC), summing to 4.0 min.", "BoltzTraP2, band interpolation and Boltzmann transport, 2 runs (9 atoms, 16 bands): 4 s (49 irreducible k-points) and 5 s (90 irreducible k-points) on 4 vCPUs (AMD EPYC).", "Together these used 64 vCPU-minutes."]}}